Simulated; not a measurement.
{"formula": "Sr2Au3InGa4", "space_group": "P-4m2", "property": "electric field gradients and quadrupole couplings", "method": {"name": "r²SCAN", "program": "dft", "known_error": "These runs use's own PAW data, which differ from the ground state's."}, "notes": ["The gradients are for atoms at rest. Vzz is the tensor's principal value of largest size. A coupling is the size of eQVzz/h, for the isotope's tabulated quadrupole moment Q (Stone, IAEA, INDC(NDS)-0833, 2021). A site's number counts its element's sites in the structure's order.", "Spin–orbit coupling is left out, which can move the gradients at and beside Au and In. In our tests it moved some heavy elements' by next to nothing, and Bi's in Bi₂Se₃ by over half."], "caution": "Some of these results are doubtful; see the notes after them.", "structure": {"cell": {"a": 4.452, "c": 11.048}, "sites": [["Sr", "2g", 0, 0.5, 0.2564], ["Au", "1a", 0, 0, 0], ["Au", "2g", 0, 0.5, 0.6246], ["In", "1b", 0.5, 0.5, 0], ["Ga", "1c", 0.5, 0.5, 0.5], ["Ga", "1d", 0, 0, 0.5], ["Ga", "2g", 0, 0.5, 0.8559]], "relaxed_in": "r²SCAN", "starting_structure": "a calculated one from the Alexandria database"}, "values": {"sites": {"Sr": {"Vzz_1e21_V_per_m2": 2.78, "asymmetry": 0.24, "isotope": "87Sr", "quadrupole_coupling_size_MHz": 20.5, "highest_NQR_line_MHz": 3.4}, "Au1": {"Vzz_1e21_V_per_m2": -5.5, "asymmetry": 0.0, "Vzz_axis": "along c", "isotope": "197Au", "quadrupole_coupling_size_MHz": 72.8, "highest_NQR_line_MHz": 36.4}, "Au2": {"Vzz_1e21_V_per_m2": -3.68, "asymmetry": 0.76, "Vzz_axis": "along c (towards a neighbouring Ga)", "isotope": "197Au", "quadrupole_coupling_size_MHz": 48.7, "highest_NQR_line_MHz": 26.6}, "In": {"Vzz_1e21_V_per_m2": -8.7, "asymmetry": 0.0, "isotope": "115In", "quadrupole_coupling_size_MHz": 162, "highest_NQR_line_MHz": 27.1}, "Ga1": {"Vzz_1e21_V_per_m2": -2.69, "asymmetry": 0.0, "isotope": "69Ga", "quadrupole_coupling_size_MHz": 11.1, "highest_NQR_line_MHz": 5.57}, "Ga2": {"Vzz_1e21_V_per_m2": -2.21, "asymmetry": 0.0, "isotope": "69Ga", "quadrupole_coupling_size_MHz": 9.15, "highest_NQR_line_MHz": 4.58}, "Ga3": {"Vzz_1e21_V_per_m2": 1.74, "asymmetry": 0.37, "isotope": "69Ga", "quadrupole_coupling_size_MHz": 7.18, "highest_NQR_line_MHz": 3.67}}}, "ground_state": {"method": "r²SCAN", "program": "dft", "energy_above_hull_meV_per_atom": 9, "magnetic_order": "none"}, "notes_on_the_results": {"notes": ["At Au2, a coarser mesh of k-points changes the gradient by 13%.", "By Löwdin's projections in the DFT code, Au1's d orbitals hold 9.61 electrons, and dxy + dx²−y² − (dxz + dyz)/2 − dz² is +0.01, with z along the axis of Vzz; Au2's d orbitals hold 9.55 electrons, and dxy + dx²−y² − (dxz + dyz)/2 − dz² is −0.01, with z along the axis of Vzz. These counts move charge from anions to cations, so they compare only between sites with like neighbours, and to about 0.03 electron. A positive imbalance makes Vzz more positive, but uneven p orbitals, which aren't counted, often outweigh it.", "The gradient at Au1 and Au2 is less sure than the known error says. Those of linear gold(I) were 11 to 38% too small, and those of square-planar gold(III) up to 1.9 mm/s off, most of all where the measured one is near zero.", "At Sr, In, Ga1, Ga2 and Ga3, a coarser mesh of k-points may change the gradient by up to a quarter, or by 0.04 × 10²¹ V/m² where it is small."]}, "run_times": {"this_property": ["r²SCAN single point with electric field gradients (10 atoms, 1,690 k-points): 63 s on 4 vCPUs (Intel Xeon).", "r²SCAN single point with electric field gradients on a coarser k-mesh as a check (10 atoms, 784 k-points): 65 s on 4 vCPUs (Intel Xeon).", "r²SCAN single point (10 atoms, 384 k-points): 37 s on 4 vCPUs (AMD EPYC).", "Together these used 11 vCPU-minutes."]}}